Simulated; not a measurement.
{"property": "capture of carriers at a defect's level", "host": "silicon", "formula": "Si", "space_group": "Fd-3m", "defect": "an interstitial C next to an interstitial O", "symbol": "C_i–O_i", "level": "(+1/0)", "series": ["Capture at the levels of C_i–O_i in silicon", "Capture at the (+1/0) level of C_i in silicon, alone and with a neighbouring defect", "Capture at the (+1/0) level of O_i in silicon, alone and with a neighbouring defect"], "method": "Every value is calculated by DFT, and not measured, in our plane-wave PAW DFT code. Each is under its method's name: the screened hybrid HSE06; DD-r²SCAN, which is r²SCAN with a share of 1/ε∞ = 0.089 of unscreened exact exchange; the middle-range hybrid HISS; or plain r²SCAN, whose gap is too narrow. The cell has 216 sites, on r²SCAN's lattice, with a shifted 2×2×2 k-mesh and smooth cutoffs centred on 510 eV (HSE06 and HISS) and 540 eV (DD-r²SCAN and r²SCAN). Each charge's start came from a search of many sites, shapes and spins in r²SCAN and HSE06, on an earlier build. HSE06 relaxed those starts. To find two states that a downhill path joins, one charge's structure is then given the other charge and relaxed. Each method relaxed both states at those spins, and followed each along the line through the minima, with closed shells kept unpolarised. Lower electronic states were searched for at both minima's structures, and not at the other points. The points take a looser SCF tolerance than the default, which moved a test's energy by under 0.2 meV. Where the carrier leaves its orbital on the defect, the difference of the two curves is extended as a straight line. Levels have Kumagai and Oba's correction (Phys. Rev. B 89, 195205), and count from that method's own band edges. Cross-sections follow Alkauskas, Yan and Van de Walle (Phys. Rev. B 90, 075202), on each method's anharmonic curves. All take HSE06's electron–phonon coupling with the bands within 26 meV of the edge, uncorrected for the cell's charge, and a point charge's Sommerfeld factor at HSE06's harmonic mean mass. That analysis is by our own code. There is no spin–orbit coupling, dispersion term, vibrational entropy or narrowing of the gap by vibrations.", "lab_check": {"result": "This kind missed most of the marks that were set before it was compared with measurements. Only its levels passed. The figures are HSE06's, mostly for Si, Ge and GaN, and no gate oxide or silicon nitride was checked.", "levels": "Passed in HSE06 and DD-r²SCAN, and missed in the other two. 55 of 57 were found, and missed by 0.13 eV on average (10% of the gap), and by up to 0.67. DD-r²SCAN's missed by 0.13, HISS's by 0.18 and r²SCAN's by 0.28. Differences within a host missed by 0.14 eV, which is 90% of their mean size, though those over 0.2 eV had the right sign in 93% of pairs. The only three in oxides (Ga₂O₃ and ZnO) were all about 0.4 eV too shallow (34 to 71% of their depth). HSE06's gaps of GaN and AlN are 8% too narrow, and the other hybrids' 5 to 16% too wide. Oxides' gaps may be further off.", "relaxation_energies": "Missed. 20 were too large by 0.17 eV on average (53% of the measured mean), as an offset and not a factor, and the other hybrids' were larger still. In GaN about 0.07 eV of that comes from how the measured ones are defined. Changes within a host were good to 28%, and those over 0.1 eV had the right sign in 96% of pairs. Ten phonon energies were 37% too low, largely as they leave out the ions beyond the cell.", "light": "Missed. All 16 energies were too low, by 0.45 eV on average (17%; DD-r²SCAN's missed by 12% and HISS's by 11%) and by up to 1.3 in ZnO, though changes over 0.2 eV within a host all had the right sign. Ten widths in GaN were within 11% on average, but their order was unreliable.", "cross_sections": "Missed badly. 30 of 44 got a value. The 16 that release under three times their relaxation energy were off by a median factor of 10, and by up to 10⁵. The other 14 were off by a median factor of about 6,000, and by up to 10¹⁰ or more, nearly all too low, as were all 7 at attractive centres.", "barriers": "Missed. The cross-sections' own had a value for only 11, which missed by 0.02 eV on average, or as much as their size. Of the 16 classical barriers on the curves, 8 were under 0.1 eV, and the rest were 0.12 to 2.3 eV. So a high barrier or a small cross-section here doesn't show that the real capture is slow."}, "known_error": "A random sample, of 69 levels of 25 defects, was repeated in HSE06 in a cell about twice as large, at one k-point. In gaps over 2 eV the levels moved by 0.3% of the gap on average, the relaxation energies by 1.5% of their mean and the barriers by 5% of theirs. In narrower gaps those were 1.3%, 7% and 27%, the last mostly in a few cases. Cross-sections typically moved under twofold, but at worst by over 10⁵ (in Ge). By the later, fuller set of those repeats, about one in nine distances between the minima, and one in seven Huang–Rhys factors, moved by 10% or more. Searching 26 crossings in all coordinates changed their barriers by about 20% of their mean, and lowered 5 by over 0.1 eV. In a small cell, VASP's HSE06 repeated 172 sums of the two relaxation energies to 0.3% of their mean in the wider gaps, and to 0.5% in the narrower. In one more it ended in another electronic state, and was 55% higher. A barrier that rests on an extended curve is rough. Searching 61 defects again, with three times the random moves, found a lower state at 7 of their 183 stable charges (4%).", "definitions": "Q is the mass-weighted distance along the straight line from the higher charge's minimum (x = 0) to the lower's (x = 1). A charge's relaxation energy is its energy at the other's structure above its own minimum. Its phonon energy is from the cell's curvature along Q about that minimum, and its Huang–Rhys factor counts the phonons in its relaxation. A barrier on the curves is the least classical energy at which the two states meet, with the carrier at its band's edge. Tunnelling or a crossing off the line can make a real activation energy far lower, and a repulsive centre's field adds to it. Marcus's is (released − λ)²/4λ, for the mean relaxation energy λ, where the two are within twofold. A capture is inverted if it releases more than the final charge's relaxation energy. Light's energies are vertical ones, between the level and that band's edge. They're given where they lie in the gap and both charges keep the carrier on the defect, and don't show that it glows. A width is at half height, for a Gaussian. It takes one vibration along the line for all those in the cell, and so is narrower than they would give wherever soft and stiff ones both take part. A cross-section is for direct capture by many phonons alone, into one final structure, and is the coefficient over √(3kT/m), with the density-of-states mass. It leaves out capture through excited or hydrogen-like states, other vibrations, Auger capture and light, so a real one can be far larger. The carrier is taken to be in its band, though many oxides trap holes by themselves. A host's atom between the sites, with an empty site beside it, has sometimes just swung aside by about 1 Å, with its bonds whole. A small v is a vacancy.", "band_gap_eV": {"HSE06": 1.14, "DD-r²SCAN": 1.15, "HISS": 1.42, "r²SCAN": 0.77}, "level_above_valence_band_eV": {"HSE06": 0.38, "DD-r²SCAN": 0.38, "HISS": 0.58, "r²SCAN": 0.18}, "distance_between_the_minima_u½Å": {"HSE06": 0.79, "DD-r²SCAN": 0.77, "HISS": 0.81, "r²SCAN": 0.72}, "longest_move_of_an_atom_Å": {"HSE06": 0.06, "DD-r²SCAN": 0.06, "HISS": 0.06, "r²SCAN": 0.05}, "states": [{"charge": 1, "net_spin_μB": 1, "structure_in_HSE06": "One C lies between the sites, with 3 Si at 1.79 to 1.82 Å. One O lies between the sites, with 3 Si at 1.76 to 1.84 Å. Those two atoms are 2.53 Å apart. Of the host's other atoms, these have drawn apart: Si–Si from 2.36 to 3.23 Å and Si–Si from 2.36 to 3.20 Å.", "relaxation_energy_eV": {"HSE06": 0.1, "DD-r²SCAN": 0.1, "HISS": 0.13, "r²SCAN": 0.08}, "phonon_energy_meV": {"HSE06": 36, "DD-r²SCAN": 37, "HISS": 40, "r²SCAN": 35}, "Huang_Rhys_factor": {"HSE06": 2.7, "DD-r²SCAN": 2.6, "HISS": 3.2, "r²SCAN": 2.2}}, {"charge": 0, "net_spin_μB": 0, "structure_in_HSE06": "One C lies between the sites, with 3 Si at 1.75 to 1.78 Å. One O lies between the sites, with 3 Si at 1.74 to 1.86 Å. Those two atoms are 2.53 Å apart. Of the host's other atoms, these have drawn apart: Si–Si from 2.36 to 3.15 Å and Si–Si from 2.36 to 3.20 Å.", "relaxation_energy_eV": {"HSE06": 0.1, "DD-r²SCAN": 0.1, "HISS": 0.14, "r²SCAN": 0.08}, "phonon_energy_meV": {"HSE06": 38, "DD-r²SCAN": 38, "HISS": 43, "r²SCAN": 36}, "Huang_Rhys_factor": {"HSE06": 2.7, "DD-r²SCAN": 2.6, "HISS": 3.2, "r²SCAN": 2.2}}], "electron_capture": {"reaction": "C_i–O_i(+1) + e⁻ → C_i–O_i(0)", "centre": "attractive", "energy_released_eV": {"HSE06": 0.76, "DD-r²SCAN": 0.77, "HISS": 0.85, "r²SCAN": 0.6}, "barrier_on_the_curves_eV": {"HSE06": 1.18, "DD-r²SCAN": 1.31, "HISS": 1.02, "r²SCAN": 0.97}, "Marcus's_barrier_eV": {"HSE06": 1.07, "DD-r²SCAN": 1.15, "HISS": 0.96, "r²SCAN": 0.85}, "emitted_light_eV": {"HSE06": 0.65, "DD-r²SCAN": 0.67, "HISS": 0.71, "r²SCAN": 0.52}, "its_width_at_0_K_eV": {"HSE06": 0.14, "DD-r²SCAN": 0.14, "HISS": 0.18, "r²SCAN": 0.13}, "absorbed_light_that_frees_the_carrier_eV": {"HSE06": 0.86, "DD-r²SCAN": 0.86, "HISS": 0.98, "r²SCAN": 0.67}, "doubts_on_the_cross_section": "In HSE06 the capture releases over three times its relaxation energy, where one vibration gives far too little, and other routes usually take over. An attractive centre often captures much faster through its hydrogen-like states.", "direct_multiphonon_cross_section_at_300_K_cm²": {"HSE06": 4.4e-22, "DD-r²SCAN": 1.5e-22, "HISS": 2.4e-21, "r²SCAN": 2e-20}, "its_range_among_the_hybrids_in_decades": 1.2, "in_HSE06": {"coupling_eV_per_u½Å": 0.023, "coupling_taken_at": "C_i–O_i(0)", "Sommerfeld_factor_at_300_K": 7.4, "coefficient_at_300_K_cm³_per_s": 9.2e-15, "cross_section_cm²": {"150 K": 3.5e-23, "450 K": 5.6e-21}, "its_activation_energy_near_300_K_eV": 0.14}}, "hole_capture": {"reaction": "C_i–O_i(0) + h⁺ → C_i–O_i(+1)", "centre": "neutral", "energy_released_eV": {"HSE06": 0.38, "DD-r²SCAN": 0.38, "HISS": 0.58, "r²SCAN": 0.18}, "barrier_on_the_curves_eV": {"HSE06": 0.25, "DD-r²SCAN": 0.26, "HISS": 0.49, "r²SCAN": 0.04}, "Marcus's_barrier_eV": {"HSE06": 0.2, "DD-r²SCAN": 0.21, "HISS": 0.37, "r²SCAN": 0.03}, "emitted_light_eV": {"HSE06": 0.28, "DD-r²SCAN": 0.29, "HISS": 0.44, "r²SCAN": 0.1}, "its_width_at_0_K_eV": {"HSE06": 0.14, "DD-r²SCAN": 0.14, "HISS": 0.17}, "absorbed_light_that_frees_the_carrier_eV": {"HSE06": 0.49, "DD-r²SCAN": 0.48, "HISS": 0.71, "r²SCAN": 0.26}, "doubts_on_the_cross_section": "In HSE06 the capture releases over three times its relaxation energy, where one vibration gives far too little, and other routes usually take over.", "direct_multiphonon_cross_section_at_300_K_cm²": {"HSE06": 8.3e-17, "DD-r²SCAN": 7.2e-17, "HISS": 2.9e-18, "r²SCAN": 3.1e-15}, "its_range_among_the_hybrids_in_decades": 1.5, "in_HSE06": {"coupling_eV_per_u½Å": 0.021, "coupling_taken_at": "C_i–O_i(+1)", "Sommerfeld_factor_at_300_K": 1.0, "coefficient_at_300_K_cm³_per_s": 1.3e-09, "cross_section_cm²": {"150 K": 4.4e-17, "450 K": 1.6e-16}, "its_activation_energy_near_300_K_eV": 0.04}}, "agreement_between_methods": {"the_level_lies": {"in the gap's lower half": "HSE06, DD-r²SCAN, HISS and r²SCAN"}, "the_lower_barrier_on_the_curves_is": {"the hole's": "HSE06, DD-r²SCAN, HISS and r²SCAN"}, "the_electron's_capture_is": {"inverted": "HSE06, DD-r²SCAN, HISS and r²SCAN"}, "the_hole's_capture_is": {"inverted": "HSE06, DD-r²SCAN, HISS and r²SCAN"}, "range_of_λ_among_the_hybrids_as_percent_of_its_mean": 32}, "atoms_in_HSE06": {"orbital_that_takes_the_carrier": "By Löwdin's projections at x = 0.5 and one k-point, which can make like atoms differ, it has 47% on C1 (mostly p), and 6% on the half of the atoms that is furthest from the defect.", "bonds_and_near_distances_that_change_most_Å_from_+1_to_0": ["Si3–Si2 2.582 → 2.534", "C1–Si2 1.817 → 1.770", "Si3–C1 1.790 → 1.754", "Si4–C1 1.808 → 1.780", "Si1–O1 1.762 → 1.742", "Si4–Si5 2.336 → 2.319"], "columns": "atom | place at x = 0, in Å from the defect's middle | move to x = 1, in Å | moments at x = 0 and 1, in μB", "nearest_atoms": ["O1 | -0.83 -0.83 -0.45 | 0.00 0.00 0.00 | 0.00 0.00", "C1 | 0.83 0.83 0.45 | 0.00 -0.01 0.02 | 0.42 0.00", "Si1 | -2.03 -2.03 -0.95 | 0.01 0.01 0.01 | 0.00 0.00", "Si2 | -0.34 -0.34 1.18 | 0.02 0.02 -0.01 | 0.05 0.00", "Si3 | 0.35 0.35 -1.21 | 0.03 0.03 0.04 | 0.05 0.00", "Si4 | 2.07 2.07 0.93 | -0.02 -0.02 0.01 | 0.05 0.00", "Si5 | 0.67 3.48 2.16 | 0.03 0.01 -0.01 | 0.04 0.00", "Si6 | 0.77 -2.11 2.19 | -0.03 0.00 -0.01 | 0.03 0.00", "Si7 | -0.82 2.07 -2.23 | 0.01 -0.02 -0.01 | 0.04 0.00"]}, "curves_in_HSE06": {"columns": "x | Q in u½Å | the cell's energy in eV above its own minimum, of C_i–O_i(+1) | of C_i–O_i(0). Brackets mark a point that the curve leaves out, as one charge's electrons are changing their state there or before it, and a dash one that wasn't obtained.", "points": ["-5.48 | -4.32 | 2.580 | 3.555", "-3.94 | -3.11 | 1.385 | 2.187", "-2.53 | -1.99 | 0.589 | 1.172", "-1.20 | -0.94 | 0.136 | 0.475", "0.00 | 0.00 | 0.000 | 0.103", "0.25 | 0.20 | 0.006 | 0.058", "0.50 | 0.39 | 0.025 | 0.026", "0.75 | 0.59 | 0.055 | 0.007", "1.00 | 0.79 | 0.099 | 0.000", "2.16 | 1.70 | 0.471 | 0.147", "3.32 | 2.62 | 1.132 | 0.614", "4.46 | 3.52 | (2.020) | 1.415", "5.61 | 4.43 | – | 2.617"]}, "host_crystal": {"primitive_cell_Å": ["0.0000 2.7221 -2.7221", "-2.7221 -2.7221 0.0000", "0.0000 2.7221 2.7221"], "supercell_matrix": [[-3, -6, -3], [-3, 0, 3], [-3, 0, -3]], "nearest_image_Å": 16.3, "means_over_directions_in_HSE06": {"optical_permittivity": 11.22, "static_permittivity": 11.2}, "masses_of_one_band_and_valley_in_HSE06": {"electron": {"density_of_states": 0.32, "harmonic_mean": 0.26}, "hole": {"density_of_states": 0.57, "harmonic_mean": 0.22}}}, "run_times": ["HSE06 relaxation and search for lower electronic states in our DFT code, 3 runs (218 atoms): 45 to 63 s each on one H200.", "HSE06 in our DFT code: both charges' relaxations, the points of both curves, and the searches for lower electronic states (218 atoms): 495 s on one H200.", "HSE06 relaxation of the perfect supercell, and band edges in the primitive cell, in our DFT code (216 atoms): 22 s on one H200.", "HSE06 electron–phonon couplings with the band edges in our DFT code (218 atoms): 501 s on one H200.", "DD-r²SCAN in our DFT code: both charges' relaxations, the points of both curves, and the searches for lower electronic states (218 atoms): 744 s on one H200.", "DD-r²SCAN relaxation of the perfect supercell, and band edges in the primitive cell, in our DFT code (216 atoms): 25 s on one H200.", "HISS in our DFT code: both charges' relaxations, the points of both curves, and the searches for lower electronic states (218 atoms): 572 s on one H200.", "HISS relaxation of the perfect supercell, and band edges in the primitive cell, in our DFT code (216 atoms): 36 s on one H200.", "r²SCAN in our DFT code: both charges' relaxations, the points of both curves, and the searches for lower electronic states (218 atoms): 2,103 s on 32 vCPUs (AMD EPYC).", "r²SCAN relaxation of the perfect supercell, and band edges in the primitive cell, in our DFT code (216 atoms): 52 s on 32 vCPUs (AMD EPYC)."]}